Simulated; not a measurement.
{"material": "amorphous SiO₂/largely crystalline HfO₂ with an oxide layer of 50% Ge and 50% Li, at 3.6×10¹⁴ cations/cm²", "family": "thinner and thicker dipole layers between amorphous silica and largely crystalline hafnia", "design": {"dopant": "Li", "codopant": "Ge", "share": 50, "cations": 4}, "added_cations_1e14_per_cm2": {"Ge": 1.81, "Li": 1.81}, "method": "Learned potentials made this structure. NEP89 quenched the two films, and PET-MAD relaxed them, and then, with every mass set to 25 u, melted the middle of the stack at 5000 K, held it at 3200 K for 4.5 ps, cooled it to 1400 K in 9 ps and then to 100 K, and relaxed it. r²SCAN at 500 eV (PAW, Γ point, dipole correction) then relaxed it for up to 12 steps, towards 0.12 eV/Å. Atoms tagged 0 stayed where the potentials put them, and those tagged 2 moved as one body. The undoped stacks' and crystalline oxides' values were calculated beforehand in the DFT code, with the same PAW files. A threshold shift is the vacuum step of a blank, which is the same stack with a layer of HfO₂, less this stack's. The blank's layer has as many cations as this one. What HSE06 adds to the blank is taken from a blank with eight. No cell was tested for whether bonds still join the silica to the hafnia.", "check_against_measurements": "At this dose the method failed its check. With La, Al and Y, mean shifts from the blank were 0.165 V off, where predicting no shift gives 0.166, though the three came out in the measured order. From the stack with no layer, which wasn't the check's zero, they were 0.05 V off. The measured values were interpolated or scaled from other doses, and the other elements and quantities are unchecked at this one. No measured shift was compared for Ge. No measured shift was compared for Li.", "limits": "There is no silicon channel, gate metal or fixed charge, and the layer was put at the interface by hand. The potentials have no explicit long-range electrostatics. PET-MAD's energies favour large dipoles more than r²SCAN's do, so it probably exaggerates differences between layers. The slab's free faces can set its gap. The melt's height is fixed by an assumed volume for each oxide, which the added thickness mostly repeats.", "note": "This is one small glass. Its step scatters from glass to glass by 0.6 to 1.2 V, depending on the layer, so only the mean of many is a prediction. A state's shares are as the DFT code divides it among the atoms, and another division would give other shares.", "zero_of_the_shifts": "The blank only adds HfO₂ to HfO₂, which should shift nothing, yet its vacuum step lies 0.21 ± 0.05 V from that of the stack with no layer, for an unknown cause. So the zero of these shifts is unsure by about that much, and those from the blank were mostly more negative than the measured ones.", "threshold_shift_of_all_cells_V": {"mean": -0.476, "standard_error": 0.076, "cells": 126, "mean_from_the_stack_with_no_layer": -0.257}, "r2SCAN": {"vacuum_step_hafnia_less_silica_eV": -1.329, "slab_gap_eV": 4.389, "highest_filled_state_shares": {"Si": 0.0, "O": 0.96, "Hf": 0.04, "Ge": 0.0, "Li": 0.0}, "lowest_empty_state_shares": {"Si": 0.0, "O": 0.38, "Hf": 0.56, "Ge": 0.05, "Li": 0.0}, "threshold_shift_V": -0.606, "largest_force_left_eV_per_angstrom": 0.097, "dopants": {"Ge": {"effective_coordination_number": 4.29, "oxygen_bond_angstrom": 1.795, "share_of_its_oxygens_on_Si": 0.11, "share_of_its_oxygens_on_Hf": 0.89}, "Li": {"effective_coordination_number": 3.52, "oxygen_bond_angstrom": 2.093, "share_of_its_oxygens_on_Si": 0.56, "share_of_its_oxygens_on_Hf": 0.67}}, "Si_O_Si_bridges": 42, "oxygens_on_one_Si": 12, "O_O_bonds": 0}, "structure_from_the_learned_potentials": {"cell_angstrom": [10.5, 10.5, 27.0], "elements": "Si O O O O Si Si O O O Si O Si O O Si Si O Si Si O O O O O O O Si O O Si O O O O O O O Si O Si Si O O Si O Si O O O O Si O O O O Si O O O Si O O Si O O Si O O Si Si Si O Hf Hf O O O O O O O O Hf O Hf O O O O O Hf O Hf O Hf O O O O O Hf Hf O O Hf Hf O O O O O Hf Hf O O O O Hf Hf O O O O Hf Hf O O O O Hf Hf O O Hf Hf O Hf Hf O O O Hf O Ge Ge O Li O O O O Li", "tags": "000001011011011100101010101100101100001101100101011011011110000110100100221222121111112221212121122121112212111222111122122112111222222112212211111111111", "positions_angstrom": [[2.89, 8.423, 5.782], [7.888, 6.806, 6.13], [8.286, 2.009, 7.109], [9.665, 8.575, 5.634], [4.387, 8.602, 5.207], [8.154, 2.793, 13.925], [6.776, 9.222, 8.664], [4.225, 3.511, 9.712], [9.999, 5.984, 13.29], [8.072, 8.752, 7.8], [1.38, 9.018, 11.172], [10.4, 5.826, 10.634], [1.938, 3.24, 6.849], [7.316, 0.108, 9.307], [6.991, 5.507, 13.54], [9.082, 5.239, 9.907], [1.843, 8.073, 8.323], [3.144, 2.26, 6.37], [6.747, 6.064, 11.956], [1.388, 6.0, 6.324], [6.062, 2.007, 10.542], [4.971, 0.527, 5.617], [2.013, 6.075, 12.388], [1.742, 9.541, 5.425], [9.15, 3.61, 10.021], [8.966, 5.626, 8.318], [7.796, 5.621, 10.819], [9.372, 2.654, 11.292], [0.643, 9.047, 7.782], [0.4, 2.81, 6.545], [0.737, 1.048, 9.919], [2.182, 4.626, 6.086], [3.675, 2.93, 12.886], [5.886, 4.276, 15.658], [7.006, 9.18, 5.372], [5.868, 2.868, 6.061], [1.496, 6.551, 7.855], [10.315, 5.756, 6.026], [0.461, 6.411, 12.071], [6.015, 8.518, 9.952], [8.16, 8.385, 6.205], [7.089, 0.785, 10.745], [6.616, 2.653, 13.546], [10.125, 0.452, 6.154], [8.85, 5.644, 6.695], [2.33, 1.438, 9.815], [0.329, 9.528, 6.244], [0.374, 8.021, 11.924], [4.987, 1.571, 8.121], [0.346, 2.001, 11.203], [3.533, 3.199, 16.027], [9.874, 1.693, 7.126], [0.447, 10.06, 10.365], [6.599, 10.241, 11.867], [2.157, 7.042, 5.347], [6.929, 7.651, 12.186], [5.923, 8.773, 11.609], [4.898, 0.632, 14.395], [2.229, 9.837, 12.267], [5.635, 9.435, 7.537], [4.702, 1.822, 6.528], [6.578, 3.609, 8.423], [3.113, 8.473, 7.399], [5.707, 5.564, 14.645], [8.462, 1.344, 11.292], [1.97, 3.516, 8.434], [2.663, 3.057, 9.783], [10.328, 1.296, 8.611], [8.047, 4.34, 6.231], [5.504, 2.678, 9.2], [7.188, 3.207, 6.953], [5.518, 9.542, 5.923], [3.591, 2.017, 19.966], [0.09, 0.547, 21.359], [3.446, 9.873, 13.887], [7.086, 2.017, 19.97], [5.335, 4.504, 21.735], [5.341, 6.945, 21.786], [5.442, 8.644, 18.122], [5.342, 9.754, 21.732], [2.205, 0.633, 17.524], [0.042, 5.613, 16.252], [0.585, 8.317, 15.852], [3.668, 9.832, 17.701], [4.614, 8.815, 12.54], [0.096, 4.33, 17.672], [0.087, 4.545, 19.778], [0.085, 7.268, 19.973], [0.096, 9.796, 19.774], [8.501, 3.777, 15.199], [1.843, 9.751, 21.73], [3.543, 4.851, 12.135], [3.588, 4.545, 19.78], [3.814, 4.656, 17.601], [0.088, 2.019, 19.972], [6.921, 4.151, 17.525], [2.137, 8.405, 18.124], [3.589, 7.266, 19.976], [8.836, 4.504, 21.734], [2.695, 6.102, 16.717], [7.093, 7.264, 19.967], [1.977, 1.958, 16.212], [6.693, 7.413, 16.99], [8.577, 8.28, 18.066], [1.843, 1.693, 21.782], [3.591, 0.547, 21.357], [4.802, 2.66, 14.431], [8.834, 6.949, 21.793], [3.27, 8.858, 15.745], [8.676, 1.364, 14.598], [8.854, 3.43, 18.122], [3.595, 9.791, 19.775], [7.089, 5.798, 21.362], [8.837, 3.134, 20.261], [5.226, 3.308, 18.217], [5.486, 5.833, 17.774], [9.17, 0.434, 17.189], [8.411, 7.676, 15.31], [7.088, 0.549, 21.361], [8.838, 8.384, 20.258], [5.053, 0.715, 17.584], [1.836, 4.501, 21.734], [8.842, 9.757, 21.726], [7.921, 5.772, 16.911], [9.05, 5.829, 14.988], [1.838, 8.382, 20.258], [7.111, 9.554, 16.224], [2.246, 0.986, 14.531], [5.269, 5.639, 11.492], [5.336, 1.697, 21.788], [5.338, 3.136, 20.26], [5.342, 8.382, 20.259], [1.832, 6.943, 21.788], [7.089, 9.794, 19.777], [0.084, 5.797, 21.364], [6.867, 0.176, 17.81], [1.909, 3.569, 18.042], [1.839, 3.135, 20.258], [3.586, 5.796, 21.366], [0.069, 2.666, 16.353], [8.836, 1.697, 21.788], [7.09, 4.542, 19.779], [9.313, 9.018, 16.454], [9.116, 3.336, 12.727], [2.058, 7.697, 16.515], [8.916, 1.95, 16.307], [2.139, 3.834, 11.049], [2.006, 2.075, 12.459], [2.131, 8.23, 9.91], [5.716, 7.008, 15.317], [4.319, 5.131, 13.984], [7.212, 2.054, 16.856], [6.737, 10.49, 14.457]]}, "structure_after_r2SCAN": {"cell_angstrom": [10.5, 10.5, 27.0], "elements": "Si O O O O Si Si O O O Si O Si O O Si Si O Si Si O O O O O O O Si O O Si O O O O O O O Si O Si Si O O Si O Si O O O O Si O O O O Si O O O Si O O Si O O Si O O Si Si Si O Hf Hf O O O O O O O O Hf O Hf O O O O O Hf O Hf O Hf O O O O O Hf Hf O O Hf Hf O O O O O Hf Hf O O O O Hf Hf O O O O Hf Hf O O O O Hf Hf O O Hf Hf O Hf Hf O O O Hf O Ge Ge O Li O O O O Li", "tags": "000001011011011100101010101100101100001101100101011011011110000110100100221222121111112221212121122121112212111222111122122112111222222112212211111111111", "positions_angstrom": [[2.89, 8.423, 5.782], [7.888, 6.806, 6.13], [8.286, 2.009, 7.109], [9.665, 8.575, 5.634], [4.387, 8.602, 5.207], [8.332, 2.624, 13.849], [6.776, 9.222, 8.664], [4.201, 3.472, 9.751], [10.316, 5.804, 13.158], [8.072, 8.752, 7.8], [1.492, 9.015, 11.138], [10.616, 5.928, 10.498], [1.938, 3.24, 6.849], [7.29, 0.118, 9.287], [7.169, 5.354, 13.398], [9.289, 5.256, 9.87], [1.843, 8.073, 8.323], [3.144, 2.26, 6.37], [6.901, 5.983, 11.856], [1.388, 6.0, 6.324], [6.049, 1.974, 10.543], [4.971, 0.527, 5.617], [2.314, 6.004, 12.159], [1.742, 9.541, 5.425], [9.412, 3.634, 10.004], [8.966, 5.626, 8.318], [8.038, 5.622, 10.805], [9.513, 2.621, 11.245], [0.643, 9.047, 7.782], [0.4, 2.81, 6.545], [0.75, 0.929, 9.875], [2.182, 4.626, 6.086], [3.879, 2.718, 12.655], [6.018, 4.113, 15.474], [7.006, 9.18, 5.372], [5.868, 2.868, 6.061], [1.496, 6.551, 7.855], [10.315, 5.756, 6.026], [0.749, 6.353, 11.966], [6.086, 8.447, 9.92], [8.16, 8.385, 6.205], [7.113, 0.779, 10.736], [6.809, 2.447, 13.429], [10.125, 0.452, 6.154], [8.85, 5.644, 6.695], [2.332, 1.336, 9.682], [0.329, 9.528, 6.244], [0.653, 7.98, 12.034], [4.987, 1.571, 8.121], [0.413, 1.831, 11.198], [3.717, 3.019, 15.817], [9.874, 1.693, 7.126], [0.435, 9.94, 10.323], [6.705, 10.17, 11.838], [2.157, 7.042, 5.347], [7.011, 7.57, 12.152], [6.026, 8.696, 11.557], [5.041, 0.467, 14.255], [2.377, 9.962, 12.09], [5.635, 9.435, 7.537], [4.702, 1.822, 6.528], [6.578, 3.609, 8.423], [3.113, 8.473, 7.399], [5.856, 5.394, 14.458], [8.49, 1.397, 11.188], [1.97, 3.516, 8.434], [2.624, 2.956, 9.763], [10.328, 1.296, 8.611], [8.047, 4.34, 6.231], [5.509, 2.667, 9.204], [7.188, 3.207, 6.953], [5.518, 9.542, 5.923], [3.792, 1.776, 19.722], [0.291, 0.306, 21.115], [3.571, 9.765, 13.744], [7.287, 1.775, 19.726], [5.536, 4.263, 21.491], [5.542, 6.704, 21.542], [5.652, 8.446, 17.884], [5.543, 9.512, 21.488], [2.395, 0.409, 17.323], [0.26, 5.444, 16.054], [0.761, 8.132, 15.618], [3.853, 9.604, 17.465], [4.672, 8.699, 12.402], [0.295, 4.138, 17.442], [0.288, 4.303, 19.534], [0.286, 7.027, 19.729], [0.297, 9.554, 19.53], [8.619, 3.62, 15.13], [2.044, 9.51, 21.485], [3.74, 4.645, 11.906], [3.789, 4.304, 19.536], [4.039, 4.465, 17.37], [0.289, 1.778, 19.728], [7.125, 3.94, 17.275], [2.32, 8.159, 17.891], [3.79, 7.024, 19.732], [9.037, 4.263, 21.49], [2.923, 5.905, 16.456], [7.294, 7.023, 19.723], [2.167, 1.793, 16.074], [6.913, 7.202, 16.78], [8.788, 8.075, 17.826], [2.044, 1.451, 21.538], [3.792, 0.305, 21.113], [4.959, 2.493, 14.233], [9.036, 6.707, 21.549], [3.424, 8.674, 15.525], [8.899, 1.212, 14.49], [9.067, 3.139, 17.862], [3.796, 9.549, 19.531], [7.29, 5.557, 21.118], [9.038, 2.893, 20.017], [5.43, 3.102, 17.978], [5.707, 5.634, 17.569], [9.338, 0.242, 17.078], [8.595, 7.46, 15.126], [7.289, 0.308, 21.117], [9.039, 8.143, 20.014], [5.215, 0.501, 17.364], [2.037, 4.259, 21.49], [9.044, 9.516, 21.482], [8.155, 5.58, 16.751], [9.258, 5.641, 14.792], [2.039, 8.14, 20.014], [7.326, 9.38, 15.987], [2.393, 0.882, 14.362], [5.474, 5.498, 11.315], [5.537, 1.456, 21.544], [5.539, 2.895, 20.016], [5.543, 8.141, 20.015], [2.033, 6.702, 21.544], [7.29, 9.553, 19.533], [0.285, 5.555, 21.12], [7.029, -0.036, 17.593], [2.104, 3.372, 17.806], [2.04, 2.893, 20.014], [3.787, 5.555, 21.121], [0.269, 2.485, 16.137], [9.038, 1.456, 21.544], [7.291, 4.301, 19.535], [9.493, 8.858, 16.226], [9.278, 3.271, 12.695], [2.223, 7.475, 16.275], [9.104, 1.775, 16.231], [2.114, 3.677, 11.063], [2.163, 1.738, 12.454], [2.21, 8.219, 9.883], [5.865, 6.83, 15.137], [4.503, 4.925, 13.753], [7.35, 1.836, 16.641], [6.91, 10.382, 14.264]]}, "run_times": ["melt and quench of 2 cells with the learned potential PET-MAD, 64 runs (153 atoms): 1,897 to 5,195 s each on 4 vCPUs (AMD EPYC, Intel Xeon).", "r²SCAN relaxation, 127 runs (153 atoms): 91 to 842 s each on 16 vCPUs (AMD EPYC, Intel Xeon).", "HSE06 single point, 4 runs (153 atoms): 380 to 517 s each on 16 vCPUs (AMD EPYC)."]}